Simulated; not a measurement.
{"formula": "Sn2TeSe3", "space_group": "Pm", "property": "band gap", "method": {"name": "HSE06, without phonons or spin–orbit coupling, but for the values that name the coupling", "program": "dft"}, "notes": ["HSE06's band edges were sought on its k-mesh, at points where the ground state's bands lie at or near their edges, and where its own levels pointed to a narrower gap. So a place that symmetry doesn't fix is usually taken from those bands, and is only rough.", "The change that spin–orbit coupling makes to the gap is from HSE06 made self-consistent with it.", "Coordinates of k are in the reciprocal axes of the conventional cell."], "values": {"band_gap_eV": 0.39, "gap_type": "indirect", "valence_top_at": "zone-boundary point k = (0, 0, 0.5)", "conduction_bottom_at": "near k = (0.34, 0.5, 0.48)", "least_direct_gap_eV": 0.59, "least_direct_gap_at": "near k = (0.33, 0, 0.1)", "band_gap_with_spin_orbit_eV": 0.35, "least_direct_gap_with_spin_orbit_eV": 0.51}, "structure": {"cell": {"a": 6.366, "b": 3.909, "c": 6.744, "beta": 90.17}, "sites": [["Sn", "1a", 0, 0, 0], ["Sn", "1b", 0.0086, 0.5, 0.5063], ["Te", "1a", 0.7233, 0, 0.3393], ["Se", "1a", 0.2522, 0, 0.6741], ["Se", "1b", 0.2475, 0.5, 0.1677], ["Se", "1b", 0.7596, 0.5, 0.832]], "relaxed_in": "r²SCAN+rVV10", "starting_structure": "a calculated one from the Open Quantum Materials Database"}, "ground_state": {"method": "r²SCAN+rVV10", "program": "dft", "energy_above_hull_meV_per_atom": 31, "band_gap_eV": 0.1, "band_gap_with_spin_orbit_eV": 0.08, "magnetic_order": "none"}, "notes_on_the_results": {"notes": ["The coupling changes the ground state's gap, and its direct gaps on average, by so little that the bands are taken not to be inverted by it."], "on_the_method": {"known_error": "In our tests on 27 semiconductors to which it gave under 1 eV, HSE06 missed the measured gap by 0.2 eV on average."}}, "run_times": {"this_property": ["HSE06 single point with band energies, 6 runs (6 atoms): from 29 s (105 k-points, bands at 8 k-points) to 44 s (105 k-points, bands at 14 k-points) on 16 vCPUs (AMD EPYC), summing to 3.5 min.", "HSE06+SOC single point with band energies, 4 runs (6 atoms, 64 k-points): from 3.0 min (bands at 3 k-points) to 5.5 min (bands at 9 k-points) on 16 vCPUs (AMD EPYC), summing to 17 min.", "Together these used 5.4 vCPU-hours."]}}